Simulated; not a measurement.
{"formula": "RhAs3", "space_group": "Im-3", "property": "Bader charges", "method": {"name": "r²SCAN, with Bader's analysis of the density", "program": "our DFT code", "known_error": "In our tests on over 100 crystals, our DFT code's and VASP's mean charges of an element differed by 0.01 e in the median, and by about 0.3 e at most, in perchlorates, where our DFT code's match a calculation with all the electrons."}, "notes": ["A Bader charge is not an oxidation state: in a salt it's usually smaller, and in an alloy it also counts how the atoms share the space.", "Our own script averages the atoms' charges, and gives any maximum of the density on a bond between two like atoms of a non-metal or metalloid to those atoms.", "Electrons between the atoms, as in an electride, count as an atom's unless the density has a maximum there."], "caution": "The crystal's structure or ground state is in some doubt; see the notes after the results.", "structure": {"cell": {"a": 8.499}, "sites": [["Rh", "8c", 0.25, 0.25, 0.25], ["As", "24g", 0, 0.1457, 0.3485]], "relaxed_in": "r²SCAN", "starting_structure": "a measured one from the Crystallography Open Database"}, "values": {"mean_charges_e": {"Rh": -0.12, "As": 0.04}, "mean_basin_volumes_Å3": {"Rh": 17.1, "As": 19.7}}, "ground_state": {"method": "r²SCAN", "program": "our DFT code", "energy_above_hull_meV_per_atom": 0, "magnetic_order": "none"}, "notes_on_the_results": {"notes": ["The remaining notes are on the crystal's structure and ground state.", "The ground state's bands, in r²SCAN, touch or overlap only slightly, and that functional can close a real gap."]}, "run_times": {"this_property": ["Our DFT code, r²SCAN single point with Bader charges (16 atoms, 256 k-points): 32 s on 4 vCPUs (AMD EPYC)."]}}